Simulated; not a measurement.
{"formula": "Ce(SeO3)2", "space_group": "P2_1/c", "property": "band gap under pressure", "method": {"name": "r²SCAN, from cells of slightly less and more volume with the shape and atoms relaxed, at 0 K", "program": "dft", "known_error": "In our tests of r²SCAN on nine mostly stiff crystals without moments, the gap's dE/d ln V was on average 1.0 eV from the measured one and its dE/dP 7 meV per GPa, though a soft crystal's error per GPa can be many times that."}, "notes": ["The remaining notes are on the crystal's structure and ground state.", "The gap in r²SCAN is typically 20 to 30% too narrow, by our tests."], "caution": "The crystal's structure or ground state is in some doubt; see the notes after the results.", "structure": {"cell": {"a": 7.079, "b": 10.745, "c": 8.638, "beta": 125.59}, "sites": [["Ce", "4e", 0.247, 0.0962, 0.4875], ["Se", "4e", 0.1891, 0.7154, 0.9283], ["Se", "4e", 0.2843, 0.0725, 0.0688], ["O", "4e", 0.0041, 0.6011, 0.9095], ["O", "4e", 0.0534, 0.7431, 0.1988], ["O", "4e", 0.1558, 0.0873, 0.1852], ["O", "4e", 0.3861, 0.6062, 0.9579], ["O", "4e", 0.4117, 0.2155, 0.1166], ["O", "4e", 0.4775, 0.0187, 0.7865]], "relaxed_in": "r²SCAN", "starting_structure": "a calculated one from the Materials Project"}, "values": {"gap_slope_with_pressure_meV_per_GPa": 29.2, "gap_slope_with_log_volume_eV": -1.15, "least_direct_gap_slope_with_log_volume_eV": -1.16, "hydrostatic_bulk_modulus_GPa": 39.3}, "ground_state": {"method": "r²SCAN", "program": "dft", "energy_above_hull_meV_per_atom": 0, "band_gap_eV": 1.48, "magnetic_order": "none"}, "notes_on_the_results": {"notes": ["With 2% less and more volume (steps of 0.02 in ln V), and the shape and atoms relaxed, the pressure changes by +0.86 and −0.72 GPa, which is a bulk modulus of 39.3 GPa. Each 1% of volume changes a by 0.16%, b by 0.20% and c by 0.60%, and the angles too.", "The r²SCAN gap changes by +25 meV when squeezed and by −21 meV when stretched, so dE/d ln V is −1.15 eV and dE/dP is 29.2 meV per GPa.", "The gap stays direct, so the least direct gap has nearly the same slope.", "The remaining notes are on the crystal's structure and ground state.", "Learned potentials relaxed some other structures of this formula and put them higher, and DFT didn't calculate them, so one may still be lower."]}, "run_times": {"this_property": ["r²SCAN relaxation in a fixed cell, 9 runs (36 atoms, 90 k-points): from 32 s (3 steps) to 1.7 min (4 steps) on 16 vCPUs, summing to 8.5 min.", "r²SCAN single point with band energies, 3 runs (36 atoms, 20 k-points): from 13 s (bands at 43 k-points) to 28 s (bands at 31 k-points) on 16 vCPUs, summing to 59 s.", "Together these used 2.5 vCPU-hours."]}}